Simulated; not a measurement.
{"formula": "Li2GeO3", "space_group": "Cmc2_1", "property": "point defect", "of": {"defect": "Sb on Ge's site"}, "method": {"name": "DD-RSH-CAM supercell at one k-point, with the atoms held where r²SCAN left them after a search in PBEsol, and corrected for its size", "program": "VASP 6.6.1, with our DFT code for the band gap and the permittivities, and pydefect 0.10.1 for the correction", "known_error": "Seventeen donors' levels were 0.19 eV from measured ones on average, but the six deeper than 0.1 eV were 0.4 off and the worst 1.7."}, "notes": ["Charges from +1 to −1 were calculated, in a supercell of 72 atoms whose images lie 9.6 Å apart. There, at one mean-value k-point, away from Γ, VASP relaxed twelve defect structures with PBEsol, and then, with r²SCAN, the best at each charge that the defect held. A relaxation stops, often at its first step in the second functional, once it is predicted to gain under 4 meV more in the first or 8 meV in the second, and that gain is counted. One that runs out of steps may have up to 50 meV left. The size correction (after Kumagai and Oba) uses a static permittivity of 5.8 to 7.5 by axis.", "Only the nearest neighbours are listed, so longer bonds may be left out.", "In our tests on nine oxides of Zn, Cd or main-group metals, DD-RSH-CAM's gap was always wider than the measured one, by 0.7 eV on average. So this gap may be too wide, and levels may lie nearer one edge or both than is given.", "The remaining notes are on the crystal's structure and ground state.", "The gap in r²SCAN is typically 20 to 30% too narrow, by our tests."], "caution": "Some of these results are doubtful; see the notes after them.", "structure": {"cell": {"a": 9.583, "b": 5.449, "c": 4.852}, "sites": [["Li", "8b", 0.1755, 0.158, 0], ["Ge", "4a", 0, 0.3209, 0.4912], ["O", "4a", 0, 0.3655, 0.8621], ["O", "8b", 0.1532, 0.1813, 0.3974]], "relaxed_in": "r²SCAN", "starting_structure": "a measured one from the Crystallography Open Database"}, "values": {"host_band_gap_eV": 8.1, "stable_charges": [1, -1], "transition_levels": [{"charges": "+1/-1", "above_valence_band_eV": 5.41, "below_conduction_band_eV": 2.68}]}, "ground_state": {"method": "r²SCAN", "program": "our DFT code", "energy_above_hull_meV_per_atom": 5, "magnetic_order": "none"}, "notes_on_the_results": {"notes": ["VASP then ran DD-RSH-CAM on three of the defect's structures and on the perfect cell, with the atoms held. Those are the states that were stable in r²SCAN or might become so, and the hybrid hasn't tested any other charge. The valence-band top is the perfect cell's highest level, moved by r²SCAN's step from its k-point to the true top, and the gap of 8.1 eV is DD-RSH-CAM's by our DFT code. DD-RSH-CAM's share of exact exchange falls from 100% at short range to 35% at long range, which is the inverse of the crystal's electronic permittivity, and is half way between at 0.3 Å.", "As the Fermi level rises through the gap, the defect's charge goes from +1 to −1. (+1/−1) lies 5.41 eV above the valence-band top and 2.68 eV below the conduction-band bottom. It takes more than one electron at once (negative U), and there the charge 0 lies 0.35 eV higher.", "Counting from the valence-band top, the study from r²SCAN's energies, in HSE06's gap of 5.7 eV, has (+1/−1) at 3.55 eV. That puts (+1/−1) 2.12 eV below HSE06's conduction-band bottom.", "At a charge of +1, it has 4 O at 1.85 to 1.93 Å, where Ge had 4 O at 1.72 to 1.82 Å. At a charge of −1, it has 3 O at 1.92 to 2.05 Å, where Ge had 4 O at 1.72 to 1.82 Å (of which 1 O is now 2.69 Å away), and one O atom has moved 1.0 Å away from the defect's site.", "At a charge of −1, DD-RSH-CAM leaves a force of 1.8 eV/Å, net of any in the perfect cell, on an atom, so that state might gain up to some tenths of an eV by relaxing.", "The remaining notes are on the crystal's structure and ground state.", "The crystal lies 5 meV per atom above another structure of this formula, one built by analogy with a form of Li₂SnO₃, in space group C2/c."]}, "run_times": {"this_property": ["Our DFT code, r²SCAN DFPT permittivity and Born charges with their ground state (12 atoms, 96 k-points, further k-points of its own for the field's response): 11 s on 4 vCPUs (Intel Xeon 6975P-C).", "Our DFT code, RPA@r²SCAN dielectric matrix at one q-point with its ground state (12 atoms, 6 k-points, 1,137 empty bands, 150 eV screening cutoff): 38 s on 16 vCPUs (AMD EPYC).", "Our DFT code, DD-RSH-CAM single point (12 atoms, 48 k-points): 34 s on 16 vCPUs (Intel Xeon Platinum 8175M).", "Our DFT code, DD-RSH-CAM's screened stand-in single point with band energies (12 atoms, 48 k-points, bands at 3 k-points): 46 s on 16 vCPUs (AMD EPYC).", "Our DFT code, r²SCAN single point (12 atoms, 96 k-points): 5 s on 4 vCPUs (Intel Xeon 6975P-C).", "Our DFT code, HSE06 single point with band energies (12 atoms, 48 k-points, bands at 3 k-points): 31 s on 16 vCPUs (AMD EPYC).", "Our DFT code, r²SCAN single point with band energies (12 atoms, 162 k-points, bands at 4 k-points): 13 s on 4 vCPUs (AMD EPYC).", "Our DFT code, r²SCAN DFPT Γ-point phonons, permittivity and Born charges with their ground state (12 atoms, 96 k-points, further k-points of its own for the field's response): 35 s on 4 vCPUs (AMD EPYC 9R45).", "pydefect, finite-size charge corrections, 13 runs: 2 to 3 s each on 4 vCPUs, summing to 31 s.", "Its runs, timed or not, include those on the perfect crystal, and the semilocal search for the defect's structures."]}}